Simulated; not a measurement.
{"formula": "CrAuAl2", "space_group": "P4/mmm", "property": "plasma frequency and Fermi velocity", "method": {"name": "r²SCAN", "program": "The DFT code and BoltzTraP2 26.3.1", "known_error": "In our tests on 28 metals, its plasma frequencies missed the measured ones by 13% in the median and were mostly too high, most of all in the magnets Fe and FeSn, at 1.7 and 2.6 times the measured."}, "notes": ["BoltzTraP2 interpolated the bands from 2618 irreducible k-points. The sums over the Fermi surface are at 300 K, without spin–orbit coupling, averaged over magnetic domains. The plasma frequency is Drude's, unscreened. All electrons are taken to have one mean free path λ, which isn't calculated. Correlations that make electrons heavier are left out.", "These are the figures of the magnetic order that is given, and can change much with that order.", "The remaining notes are on the crystal's structure and ground state.", "r²SCAN puts the magnetic metals Cr, Fe and Co too low in energy beside many of their compounds, so one that has been made can seem unstable, most of all where that element is among its competing phases.", "r²SCAN can give a metal moments that are too large, or that the real one lacks, and can choose the wrong order."], "structure": {"cell": {"a": 3.984, "c": 3.79}, "sites": [["Cr", "1a", 0, 0, 0], ["Au", "1c", 0.5, 0.5, 0], ["Al", "2e", 0, 0.5, 0.5]], "relaxed_in": "r²SCAN", "starting_structure": "a calculated one from the Alexandria database"}, "values": {"plasma_frequency_eV": 4.66, "rms_fermi_velocity_1e5_m_per_s": 6.11, "resistivity_times_mean_free_path_1e-16_ohm_m2": 14.9, "lowest_plasma_frequency_eV": 3.63, "highest_plasma_frequency_eV": 6.23, "resistivity_times_mean_free_path_along_best_axis_1e-16_ohm_m2": 8.57, "resistivity_times_mean_free_path_along_worst_axis_1e-16_ohm_m2": 23.7}, "ground_state": {"method": "r²SCAN", "program": "dft", "energy_above_hull_meV_per_atom": 76, "magnetic_order": "antiferromagnetic"}, "notes_on_the_results": {"notes": ["The plasma frequency is 3.63 eV in the ab plane and 6.23 along c, with a root mean square of 4.66. On their own k-mesh, these sums have 0.33 states per eV and atom at the Fermi level.", "The resistivity times λ is 23.7 × 10⁻¹⁶ Ω m² in the ab plane and 8.57 along c, with a harmonic mean of 14.9."]}, "run_times": {"this_property": ["r²SCAN single point with band energies, 13 runs (16 atoms, 864 k-points, spin-polarised): from 36 s (bands at 70 k-points) to 2.6 min (bands at 654 k-points) on 16 vCPUs, summing to 16 min.", "BoltzTraP2, band interpolation and Boltzmann transport, 5 runs (16 atoms, 18 bands): from 7 s (70 irreducible k-points) to 53 s (2,618 irreducible k-points) on 4 vCPUs (AMD EPYC), summing to 1.7 min.", "Together these used 4.4 vCPU-hours."]}}